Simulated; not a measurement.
{"formula": "CsCeF6", "space_group": "P4_2/m", "property": "relaxed structure and formation energy", "method": {"name": "r²SCAN", "program": "dft", "known_error": "On oxides and halides in our tests, it missed measured formation enthalpies by 0.07 eV per atom and volumes by 1% on average. Its competing phases and elements may have used any of our builds. Put on one zero, their energies agreed within 0.13 meV per atom in nine of ten, but about one magnetic run in fifty ended in another state."}, "notes": ["The hull is built from a list of measured and predicted phases of these elements, in the same method. Most of those were relaxed by a learned potential and then loosely by DFT, which in a few left the potential's cell as it was.", "A label such as F1 counts that element's sites, in the structure's order.", "The formation energy is relative to bcc Cs, fcc Ce and F₂ molecules.", "Where the moments lie on non-metals, the gap in r²SCAN can be far narrower than a hybrid functional's.", "r²SCAN can choose the wrong magnetic order, or give one to a crystal that really has none."], "caution": "Some of these results are doubtful; see the notes after them.", "structure": {"cell": {"a": 6.019, "c": 9.255}, "sites": [["Cs", "2a", 0, 0, 0], ["Ce", "2f", 0.5, 0.5, 0.25], ["F", "4j", 0.3673, 0.4077, 0], ["F", "8k", 0.2221, 0.2939, 0.2823]], "relaxed_in": "r²SCAN", "before_relaxation": {"source": "a calculated one from the Alexandria database", "space_group": "P4_2/m", "cell": {"a": 6.148, "c": 9.26}, "sites": [["Cs", "2a", 0, 0, 0], ["Ce", "2f", 0.5, 0.5, 0.25], ["F", "4j", 0.3748, 0.3964, 0], ["F", "8k", 0.2413, 0.2778, 0.2833]]}}, "values": {"formation_energy_eV_per_atom": -3.226, "energy_above_hull_meV_per_atom": 101, "cohesive_energy_eV_per_atom": 4.47, "band_gap_eV": 0.97, "gap_is_direct": true, "least_direct_gap_eV": 0.97, "density_g_per_cm3": 3.83, "volume_Å3_per_atom": 20.96, "magnetic_order": "ferromagnetic", "kind_of_order_is_decided_in_this_method": false, "net_moment_μB_per_formula_unit": 1.0, "dimensions_of_bonding": 3, "is_polar": false, "nearest_neighbours_Å": {"F–F": 1.95, "Ce–F": 2.1, "Cs–F": 3.0}, "neighbours": {"Cs": "10 F (4 at 3.00, 2 at 3.30 and 4 at 3.43 Å)", "Ce": "8 F (4 at 2.10 and 4 at 2.51 Å)", "F1": "1 F at 1.95 Å, 2 Ce at 2.51 Å and 1 Cs at 3.30 Å", "F2": "1 Ce at 2.10 Å and 2 Cs at 3.00 and 3.43 Å"}, "lowest_mixture_of_other_formulas": [{"formula": "CsCeF5", "space_group": "P2_1/c", "share_of_atoms": 0.875, "formation_energy_eV_per_atom": -3.795, "structure_is_from": "the Materials Project"}, {"formula": "F2", "space_group": "C2/c", "share_of_atoms": 0.125, "formation_energy_eV_per_atom": -0.048, "structure_is_from": "the Materials Project"}], "energy_above_that_mixture_meV_per_atom": 101}, "notes_on_the_results": {"notes": ["DFT reaches this structure both by itself and after a learned potential has taken the relaxation's first steps. No distortion of lower symmetry was looked for, except any that an order of spins or orbitals brings, so the crystal may be unstable against one.", "The lowest orders that were compared lie within 1 meV per magnetic atom of each other, so in this method the crystal would order only below about 10 K, if at all, unless other pairs of spins couple more strongly.", "Through its 8 F, Ce shares edges with 2 Ce. That count leaves out Cs.", "Another structure of this formula, one built by analogy with a form of CsUF₆, in space group R-3, lies 84 meV per atom above the crystal.", "The magnetic order is undecided, since the lowest states are too close to rank with confidence.", "The band gap is direct, at X. Both edges of the gap belong to the minority spin."]}, "run_times": {"relaxation_and_ground_state": ["The learned potential PET-MAD, first guess at the structure, which DFT may not use (16 atoms): 10 s on 4 vCPUs (AMD EPYC).", "r²SCAN single point, 4 runs (16 atoms): from 17 s (64 k-points, light settings) to 28 s (64 k-points, spin-polarised, light settings) on 4 vCPUs (Intel Xeon), summing to 93 s.", "r²SCAN single point, 9 runs (spin-polarised): from 7 s (16 atoms, 108 k-points) to 36 s (32 atoms, 32 k-points, light settings) on 16 vCPUs, summing to 2.6 min.", "r²SCAN relaxation, 4 runs (16 atoms, spin-polarised): from 6 s (36 k-points, 4 steps) to 76 s (144 k-points, 12 steps) on 16 vCPUs, summing to 2.1 min.", "r²SCAN single point, 5 runs (spin-polarised, light settings): from 20 s (16 atoms, 64 k-points) to 95 s (32 atoms, 32 k-points) on 16 vCPUs, summing to 5.5 min.", "r²SCAN single point with band energies, 2 runs (16 atoms, 108 k-points, spin-polarised): 21 s (bands at 31 k-points) and 36 s (bands at 84 k-points) on 16 vCPUs (Intel Xeon).", "Together these used 3.1 vCPU-hours."]}}